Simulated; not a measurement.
{"fragment": "CH2CCH2", "formula": "C3H4", "covered_by": "CH3C*, 10 in the cell, or 6.2 a nm²", "face": "Ir(111)", "about": "Part of a network of reactions for the thermal atomic layer deposition of Ir on itself. The slab was cut from the crystal at rev-vdW-DF2's lattice (a = 3.859 Å), and is 11.1 Å thick, with its lowest 67% of atoms held. In rev-vdW-DF2's tests of this slab with Cl, CO and an adatom, a finer k-mesh than the energies' moved an energy of adsorption by up to 0.02 eV (1.0%), a wider cell (where the site was the same) by 0.05 eV (2.3%), and more held layers by 0.06 eV (2.9%), where the percentages are of those energies' mean size.", "method": "Plane-wave PAW DFT in our DFT code. rev-vdW-DF2 made the structures and vibrations, from starts that learned potentials proposed, and r²SCAN+rVV10, optB88-vdW and RPBE are single points on those structures. optB88-vdW is close kin to rev-vdW-DF2, so their agreement shows little. RPBE has no dispersion, so it binds large fragments too weakly, to the slab and to each other. A star marks what is adsorbed. Energies are electronic, with no zero-point energy unless they say so. PET-MAD ran with D3 dispersion. The slab is Ir150, with its lowest 100 atoms held, in a cell of 1.61 nm² by 27.5 Å, with a dipole correction. Its k-mesh is 2×2 shifted for structures and 3×3 shifted for energies, which are extrapolated from a Gaussian smearing of 0.2 eV. Each energy had a search for lower electronic states. rev-vdW-DF2's also tested for a magnet, and the other methods have spin only where it found one. In a bond or a structure the slab's atoms are marked (s) and the layer's (l), and z is from the slab's highest atom under the layer alone. Atoms count as bonded within 1.22 times the sum of their covalent radii plus 0.1 Å, and hollows of different stacking aren't told apart. Wavenumbers are with the slab held still, so by the reduced mass the stretch of a bond to one of its atoms is too low, by up to about half where that atom is much the lighter. The layer is held still too, so the stretch of a heavy atom's bond to one of its light atoms can be several times too low. The layer's copies are spectators, and whatever the equation names is added to them. Every structure has that same count, which stay whole on the slab but are arranged anew, and its energy is taken against the layer alone, as its own search arranged it, which needn't be the lowest way. What is added can squeeze the spectators into the rest of a small cell, which can cost more than on a wide face at this coverage. Only a metal atom that is added, bare or in a complex, may bond to spectators, and not if one of its ligands is their like. Any other bond to one counts as another species, and so as another step. Whether such a layer would form, or last at a process's temperature, isn't tested here.", "the_layer_alone_in_rev-vdW-DF2": {"copies_by_their_bonds": {"C to 3 Ir": 10}}, "known_errors": ["Against 9 binding energies of H, O and small molecules on Ru, Rh and Ir, derived from measurements, the mean absolute error was 0.33 eV (29% of the mean size) in rev-vdW-DF2, 0.49 (43%) in r²SCAN+rVV10, 0.33 (29%) in optB88-vdW and 0.29 (25%) in RPBE. In rev-vdW-DF2, all of them were too strong. RPBE's error is mostly that of NH₃ and two alkanes, which it binds too weakly or not at all. In rev-vdW-DF2, 7 differences between them of over 0.2 eV (0.61 on average) were 25% off, and 100% had the right sign. So rev-vdW-DF2 missed our pass mark (0.2 eV and 25%, with differences under 50% off and 85% right in sign). Trends between faces are barely tested. No measured case had a halogen, a precursor or a large ligand, or was on Mo or a compound.", "That check is of clean faces. Among spectators only two values were checked, water's binding among O on Ru and CO's barrier to burning among O on Rh (with 0.44 of a layer, against the measured 0.5), and the mean absolute error was 0.18 eV (20% of the mean size) in rev-vdW-DF2, 0.33 (37%) in r²SCAN+rVV10, 0.18 (21%) in optB88-vdW and 0.27 (30%) in RPBE. These are too few for a pass.", "A lower arrangement may exist. A fragment that is no step's reactant has seldom had such a start.", "Of 161 random states and tops on covered faces, a search twice as long from another seed found one lower by over 0.1 eV for 29 (18%), by 1.12 eV at most, and only a higher one for 25. It found one for 1 of the 2 that had none.", "In 14 random cases with no spin in the narrower cells, VASP's r²SCAN+rVV10 gave the saddles' heights over their two ends within 0.008 eV of this program's on average (1.0% of their mean size), and 0.04 eV at worst."], "search": "The learned potential PET-MAD relaxed 73 starts, and then 32 changes to the lowest. Some were set aside, as two spectators came within bonding distance (1 start). Another learned potential relaxed the lowest again. DFT relaxed 4 of the proposed structures.", "reaction": "CH2CCH2(g) → CH2CCH2*", "its_energy_eV": {"covered": {"rev-vdW-DF2": -1.76, "r²SCAN+rVV10": -2.13, "optB88-vdW": -1.63, "RPBE": -0.17, "range": "1.96 eV, 138% of their mean size (0.50 eV without RPBE)", "signs": "agree"}, "clean": {"rev-vdW-DF2": -2.66, "r²SCAN+rVV10": -3.03, "optB88-vdW": -2.51, "RPBE": -1.57}}, "rise_from_the_clean_face_eV": {"rev-vdW-DF2": 0.89, "r²SCAN+rVV10": 0.9, "optB88-vdW": 0.88, "RPBE": 1.4, "range": "0.52 eV, 51% of their mean size (0.02 eV without RPBE)", "signs": "agree"}, "in_rev-vdW-DF2": {"bonded": "C to 1 Ir (×2); C to 2 Ir", "bonded_on_the_clean_face": "C to 1 Ir (×2); C to 2 Ir", "bonds_to_the_slab_Å": {"C1–Ir(s)": [2.2], "C4–Ir(s)": [2.05, 2.28], "C5–Ir(s)": [2.13]}, "own_bonds_Å": {"C1–H2": 1.1, "C1–H3": 1.1, "C1–C4": 1.42, "C4–C5": 1.46, "C5–H6": 1.1, "C5–H7": 1.1}, "bader_charge_e": -0.32, "bader_charges_e": {"C1": -0.11, "H2": 0.04, "H3": 0.01, "C4": -0.17, "C5": -0.11, "H6": 0.02, "H7": 0.0}, "work_function_eV": {"the_layer_alone": 3.83, "with_it": 3.71}, "wavenumbers_cm-1": "146 227 256 358 439 499 578 723 739 889 931 967 997 1146 1280 1401 1423 2939 2960 3029 3041", "to_the_nearest_spectators_Å": ["H3–H(l) 1.96", "H7–H(l) 2.20", "H6–H(l) 2.38"], "structure_Å": "C1 0.00 0.00 2.09; H2 -0.17 -1.07 2.23; H3 0.71 0.45 2.79; C4 -1.04 0.85 1.61; C5 -1.06 2.27 1.94; H6 -2.01 2.64 2.34; H7 -0.19 2.62 2.53; Ir(s) 0.44 0.32 -0.04; Ir(s) -2.28 0.31 0.08; Ir(s) -0.94 2.70 -0.14; H(l) 2.21 -0.77 3.10; H(l) -0.87 4.65 3.04; H(l) -3.90 3.89 3.08"}, "notes": ["Some of the clean face's values are from a cell of another width."], "run_times": ["a search for a fragment's layers with the learned potential PET-MAD (250 atoms): 7,870 s on 16 vCPUs (Intel Xeon).", "anneals by molecular dynamics, and relaxations with a learned potential, and not DFT (200 atoms): 64 s on one shared H100.", "relaxations with a learned potential, and not DFT, 2 runs (200 to 207 atoms): 1 s each on one shared H100.", "rev-vdW-DF2 relaxation of a slab in our DFT code, 8 runs (200 to 207 atoms): 262 to 1,720 s each on 16 vCPUs (AMD EPYC, Intel Xeon).", "a run of our DFT code that needed more memory (200 atoms): 539 s on 16 vCPUs (Intel Xeon).", "rev-vdW-DF2 single point on a slab in our DFT code, with a search for lower electronic states, 3 runs (200 to 207 atoms): 678 to 820 s each on 32 vCPUs (AMD EPYC).", "a search for a fragment's poses with the learned potential PET-MAD (157 atoms): 808 s on 16 vCPUs (Intel Xeon).", "a search for a fragment's poses among spectators with the learned potential PET-MAD (207 atoms): 985 s on 16 vCPUs (Intel Xeon).", "r²SCAN+rVV10 single point on a slab in our DFT code, with a search for lower electronic states (200 atoms): 808 s on 16 vCPUs (AMD EPYC).", "optB88-vdW single point on a slab in our DFT code, with a search for lower electronic states (200 atoms): 278 s on 16 vCPUs (AMD EPYC).", "RPBE single point on a slab in our DFT code, with a search for lower electronic states (200 atoms): 484 s on 16 vCPUs (Intel Xeon).", "rev-vdW-DF2 single point on a slab in our DFT code, with a search for lower electronic states (200 atoms): 178 s on 16 vCPUs (AMD EPYC).", "rev-vdW-DF2 force constants of an adsorbate by finite differences in our DFT code, 2 runs (207 atoms): 1,486 to 2,995 s each on 16 vCPUs (AMD EPYC, Intel Xeon).", "r²SCAN+rVV10 single point on a slab in our DFT code, with a search for lower electronic states (207 atoms): 328 s on 32 vCPUs (AMD EPYC).", "optB88-vdW single point on a slab in our DFT code, with a search for lower electronic states (207 atoms): 151 s on 32 vCPUs (AMD EPYC).", "RPBE single point on a slab in our DFT code, with a search for lower electronic states (207 atoms): 107 s on 32 vCPUs (AMD EPYC)."]}